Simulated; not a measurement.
{"material": "amorphous Mg₀.₅Zr₀.₅O₀.₉₁N₀.₃₉ on GaN", "family": "amorphous insulators on GaN and silicon carbide", "design": {"channel": "GaN", "host": "Zr", "guest": "Mg", "share": 0.5, "nitrogen": 0.3}, "what": "one periodic stack of amorphous Mg₀.₅Zr₀.₅O₀.₉₁N₀.₃₉ and GaN(0001), with two interfaces", "formula": "Ga120Mg26Zr26H18N142O54", "method": "Quenched from the melt with the learned potential PET-MAD, and partly relaxed in r²SCAN with the channel's inner planes held. The barriers use this stack's line-up, HSE06 edges for the channel, and dielectric-dependent PBE0 edges for the vibrating glass. The channel is two mirrored halves, whose backs are capped with hydrogen and face each other across a gap.", "check_against_measurements": {"summary": "Barriers for holes were compared with 18 photoemission values from three groups, mostly of simple oxides on GaN. A change of insulator within one group's values was 0.63 eV off, against 1.03 eV for predicting no change, but among the metal oxides alone it was hardly better than predicting no change. Barriers for electrons failed the same check (1.6 eV off, no better than no change), and oxynitrides, the interface's own dipole and the other properties are unchecked.", "properties": {"barrier for holes": {"bar": "missed, with an error in a change of 0.63 eV, where 0.5 was allowed and predicting no change gives 1.03", "least_change_taken_as_resolved": "0.65 eV"}}, "failed": {"barrier for electrons": "an error in a change of 1.63 eV, against a bar of 0.50 and 1.60 for predicting no change"}}, "known_limit": "Against 12 measured cases on GaN and SiC, ten of this method's conduction edges were within about 0.8 eV, as often high as low. MgO's was about 3 eV too low, and that of an oxide of Al and Ti 1.5 eV too high. So a change in the barrier for electrons between insulators was no better than predicting none.", "caveats": ["By our own rule, a cell is partly crystallised if its cations' strongest Bragg peak is over half a perfect crystal's. Glassy ones have 0.15 to 0.4 of it, and some lie between.", "The hybrid's gaps of these glasses can miss those of real films by about 2 eV either way. Silica's is 9.9 eV against a measured 8.9 (Afanas'ev and Stesmans, 2000), and MgO's barriers on GaN are 2.3 eV for holes and 0.1 for electrons, against a measured 1.2 and 2.8 (Supardan and colleagues, 2019)."], "why_null": "On GaN, this method put the conduction edge about 3 eV too low for MgO, and 1.5 eV too high for an oxide of Al and Ti, so it gives no barrier for electrons for insulators like those.", "against_photoemission": "This very pair wasn't compared. In the check's MgO on GaN, the insulator's conduction edge over the channel's valence edge is 2.91 eV below one group's measured value, and the barrier for holes is 1.12 eV above one group's measured value. In the check's ZrO₂ on GaN, the insulator's conduction edge over the channel's valence edge is 0.32 eV below one group's measured value, and the barrier for holes is 0.75 eV above one group's measured value. Nitrogen moves the valence edge, and this design may miss by another amount.", "quench_ps": 13.8, "partly_crystallised": false, "strongest_bragg_peak_of_the_cations": 0.352, "barriers_ev": {"electrons": null, "holes": -0.046}, "r2scan_gap_at_one_k_point_ev": 1.912, "largest_force_left_ev_angstrom": 0.107, "structure_from_learned_potential": {"lattice_angstrom": [[9.567, 5.524, 0.0], [-9.567, 5.524, 0.0], [0.0, 0.0, 47.098]], "sites_fractional": [["Ga", 0.9985, 0.4994, 0.5925], ["Ga", 0.1672, 0.8325, 0.5966], ["Ga", 0.9984, 0.9979, 0.5942], ["Ga", 0.1658, 0.3361, 0.5952], ["Ga", 0.3376, 0.67, 0.5947], ["Ga", 0.3361, 0.1675, 0.5939], ["Ga", 0.5017, 0.4988, 0.5963], ["Ga", 0.6674, 0.833, 0.5967], ["Ga", 0.5023, 0.9995, 0.5977], ["Ga", 0.6649, 0.3283, 0.5962], ["Ga", 0.8338, 0.666, 0.596], ["Ga", 0.8323, 0.1651, 0.5968], ["N", 0.1696, 0.6684, 0.5817], ["N", 0.3354, 0.9989, 0.5829], ["N", 0.1669, 0.1672, 0.5823], ["N", 0.3365, 0.5018, 0.5823], ["N", 0.5033, 0.8355, 0.5827], ["N", 0.501, 0.3338, 0.5817], ["N", 0.6673, 0.667, 0.5829], ["N", 0.8322, 0.9974, 0.582], ["N", 0.6649, 0.163, 0.582], ["N", 0.83, 0.4986, 0.5819], ["N", 0.0006, 0.8317, 0.5823], ["N", 0.9976, 0.3308, 0.5814], ["Ga", 0.1675, 0.6676, 0.5403], ["Ga", 0.3341, 0.9995, 0.541], ["Ga", 0.1667, 0.1668, 0.5404], ["Ga", 0.3342, 0.5003, 0.5406], ["Ga", 0.5011, 0.8345, 0.5408], ["Ga", 0.5008, 0.3339, 0.5404], ["Ga", 0.6668, 0.6669, 0.541], ["Ga", 0.8327, 0.9997, 0.5407], ["Ga", 0.6663, 0.1659, 0.5409], ["Ga", 0.832, 0.4996, 0.5404], ["Ga", 0.0001, 0.8328, 0.5406], ["Ga", 0.9991, 0.332, 0.5402], ["N", 0.0, 0.5, 0.527], ["N", 0.1667, 0.8333, 0.527], ["N", 0.0, 0.0, 0.527], ["N", 0.1667, 0.3333, 0.527], ["N", 0.3333, 0.6667, 0.527], ["N", 0.3333, 0.1667, 0.527], ["N", 0.5, 0.5, 0.527], ["N", 0.6667, 0.8333, 0.527], ["N", 0.5, 0.0, 0.527], ["N", 0.6667, 0.3333, 0.527], ["N", 0.8333, 0.6667, 0.527], ["N", 0.8333, 0.1667, 0.527], ["Ga", 0.0, 0.5, 0.4854], ["Ga", 0.1667, 0.8333, 0.4854], ["Ga", 0.0, 0.0, 0.4854], ["Ga", 0.1667, 0.3333, 0.4854], ["Ga", 0.3333, 0.6667, 0.4854], ["Ga", 0.3333, 0.1667, 0.4854], ["Ga", 0.5, 0.5, 0.4854], ["Ga", 0.6667, 0.8333, 0.4854], ["Ga", 0.5, 0.0, 0.4854], ["Ga", 0.6667, 0.3333, 0.4854], ["Ga", 0.8333, 0.6667, 0.4854], ["Ga", 0.8333, 0.1667, 0.4854], ["N", 0.1667, 0.6667, 0.4719], ["N", 0.3333, 1.0, 0.4719], ["N", 0.1667, 0.1667, 0.4719], ["N", 0.3333, 0.5, 0.4719], ["N", 0.5, 0.8333, 0.4719], ["N", 0.5, 0.3333, 0.4719], ["N", 0.6667, 0.6667, 0.4719], ["N", 0.8333, 1.0, 0.4719], ["N", 0.6667, 0.1667, 0.4719], ["N", 0.8333, 0.5, 0.4719], ["N", 0.0, 0.8333, 0.4719], ["N", 1.0, 0.3333, 0.4719], ["Ga", 0.1667, 0.6667, 0.4303], ["Ga", 0.3333, 1.0, 0.4303], ["Ga", 0.1667, 0.1667, 0.4303], ["Ga", 0.3333, 0.5, 0.4303], ["Ga", 0.5, 0.8333, 0.4303], ["Ga", 0.5, 0.3333, 0.4303], ["Ga", 0.6667, 0.6667, 0.4303], ["Ga", 0.8333, 1.0, 0.4303], ["Ga", 0.6667, 0.1667, 0.4303], ["Ga", 0.8333, 0.5, 0.4303], ["Ga", 0.0, 0.8333, 0.4303], ["Ga", 1.0, 0.3333, 0.4303], ["N", 0.0, 0.5, 0.4167], ["N", 0.1667, 0.8333, 0.4167], ["N", 0.0, 0.0, 0.4167], ["N", 0.1667, 0.3333, 0.4167], ["N", 0.3333, 0.6667, 0.4167], ["N", 0.3333, 0.1667, 0.4167], ["N", 0.5, 0.5, 0.4167], ["N", 0.6667, 0.8333, 0.4167], ["N", 0.5, 0.0, 0.4167], ["N", 0.6667, 0.3333, 0.4167], ["N", 0.8333, 0.6667, 0.4167], ["N", 0.8333, 0.1667, 0.4167], ["Ga", 0.0, 0.5, 0.3752], ["Ga", 0.1667, 0.8333, 0.3752], ["Ga", 0.0, 0.0, 0.3752], ["Ga", 0.1667, 0.3333, 0.3752], ["Ga", 0.3333, 0.6667, 0.3752], ["Ga", 0.3333, 0.1667, 0.3752], ["Ga", 0.5, 0.5, 0.3752], ["Ga", 0.6667, 0.8333, 0.3752], ["Ga", 0.5, 0.0, 0.3752], ["Ga", 0.6667, 0.3333, 0.3752], ["Ga", 0.8333, 0.6667, 0.3752], ["Ga", 0.8333, 0.1667, 0.3752], ["N", 0.1667, 0.6667, 0.3616], ["N", 0.3333, 1.0, 0.3616], ["N", 0.1667, 0.1667, 0.3616], ["N", 0.3333, 0.5, 0.3616], ["N", 0.5, 0.8333, 0.3616], ["N", 0.5, 0.3333, 0.3616], ["N", 0.6667, 0.6667, 0.3616], ["N", 0.8333, 1.0, 0.3616], ["N", 0.6667, 0.1667, 0.3616], ["N", 0.8333, 0.5, 0.3616], ["N", 0.0, 0.8333, 0.3616], ["N", 1.0, 0.3333, 0.3616], ["H", 0.3333, 1.0, 0.3399], ["H", 0.1667, 0.1667, 0.3399], ["H", 0.3333, 0.5, 0.3399], ["H", 0.5, 0.8333, 0.3399], ["H", 0.6667, 0.6667, 0.3399], ["H", 0.6667, 0.1667, 0.3399], ["H", 0.8333, 0.5, 0.3399], ["H", 0.0, 0.8333, 0.3399], ["H", 1.0, 0.3333, 0.3399], ["Ga", 0.004, 0.5071, 0.9999], ["Ga", 0.1709, 0.8357, 0.9979], ["Ga", 0.9967, 0.997, 0.9991], ["Ga", 0.1655, 0.3351, 0.0088], ["Ga", 0.3356, 0.6726, 0.9986], ["Ga", 0.3324, 0.1653, 0.0011], ["Ga", 0.5004, 0.4996, 0.9998], ["Ga", 0.6684, 0.8393, 0.9998], ["Ga", 0.5011, 0.0022, 0.9988], ["Ga", 0.6687, 0.3377, 0.9993], ["Ga", 0.835, 0.6685, 0.9984], ["Ga", 0.8337, 0.1723, 0.0001], ["N", 0.1721, 0.6712, 0.0142], ["N", 0.3359, 0.002, 0.0138], ["N", 0.1635, 0.1652, 0.0136], ["N", 0.3347, 0.5032, 0.0131], ["N", 0.5018, 0.8364, 0.0133], ["N", 0.499, 0.3341, 0.0136], ["N", 0.667, 0.6694, 0.0124], ["N", 0.8351, 0.0042, 0.0133], ["N", 0.6661, 0.1696, 0.0132], ["N", 0.8336, 0.5036, 0.0136], ["N", 0.0008, 0.8343, 0.0128], ["N", 0.9996, 0.3364, 0.0149], ["Ga", 0.1676, 0.6677, 0.0549], ["Ga", 0.3336, 0.999, 0.0549], ["Ga", 0.1661, 0.164, 0.0561], ["Ga", 0.3361, 0.5033, 0.0559], ["Ga", 0.5003, 0.8341, 0.0548], ["Ga", 0.5006, 0.3334, 0.055], ["Ga", 0.6678, 0.6676, 0.0545], ["Ga", 0.8337, 0.0005, 0.0549], ["Ga", 0.6658, 0.1668, 0.0548], ["Ga", 0.8332, 0.5007, 0.0548], ["Ga", 0.0004, 0.8327, 0.0544], ["Ga", 0.9975, 0.3339, 0.0564], ["N", 0.0, 0.5, 0.0687], ["N", 0.1667, 0.8333, 0.0687], ["N", 0.0, 0.0, 0.0687], ["N", 0.1667, 0.3333, 0.0687], ["N", 0.3333, 0.6667, 0.0687], ["N", 0.3333, 0.1667, 0.0687], ["N", 0.5, 0.5, 0.0687], ["N", 0.6667, 0.8333, 0.0687], ["N", 0.5, 0.0, 0.0687], ["N", 0.6667, 0.3333, 0.0687], ["N", 0.8333, 0.6667, 0.0687], ["N", 0.8333, 0.1667, 0.0687], ["Ga", 0.0, 0.5, 0.1103], ["Ga", 0.1667, 0.8333, 0.1103], ["Ga", 0.0, 0.0, 0.1103], ["Ga", 0.1667, 0.3333, 0.1103], ["Ga", 0.3333, 0.6667, 0.1103], ["Ga", 0.3333, 0.1667, 0.1103], ["Ga", 0.5, 0.5, 0.1103], ["Ga", 0.6667, 0.8333, 0.1103], ["Ga", 0.5, 0.0, 0.1103], ["Ga", 0.6667, 0.3333, 0.1103], ["Ga", 0.8333, 0.6667, 0.1103], ["Ga", 0.8333, 0.1667, 0.1103], ["N", 0.1667, 0.6667, 0.1239], ["N", 0.3333, 1.0, 0.1239], ["N", 0.1667, 0.1667, 0.1239], ["N", 0.3333, 0.5, 0.1239], ["N", 0.5, 0.8333, 0.1239], ["N", 0.5, 0.3333, 0.1239], ["N", 0.6667, 0.6667, 0.1239], ["N", 0.8333, 1.0, 0.1239], ["N", 0.6667, 0.1667, 0.1239], ["N", 0.8333, 0.5, 0.1239], ["N", 0.0, 0.8333, 0.1239], ["N", 1.0, 0.3333, 0.1239], ["Ga", 0.1667, 0.6667, 0.1654], ["Ga", 0.3333, 1.0, 0.1654], ["Ga", 0.1667, 0.1667, 0.1654], ["Ga", 0.3333, 0.5, 0.1654], ["Ga", 0.5, 0.8333, 0.1654], ["Ga", 0.5, 0.3333, 0.1654], ["Ga", 0.6667, 0.6667, 0.1654], ["Ga", 0.8333, 1.0, 0.1654], ["Ga", 0.6667, 0.1667, 0.1654], ["Ga", 0.8333, 0.5, 0.1654], ["Ga", 0.0, 0.8333, 0.1654], ["Ga", 1.0, 0.3333, 0.1654], ["N", 0.0, 0.5, 0.179], ["N", 0.1667, 0.8333, 0.179], ["N", 0.0, 0.0, 0.179], ["N", 0.1667, 0.3333, 0.179], ["N", 0.3333, 0.6667, 0.179], ["N", 0.3333, 0.1667, 0.179], ["N", 0.5, 0.5, 0.179], ["N", 0.6667, 0.8333, 0.179], ["N", 0.5, 0.0, 0.179], ["N", 0.6667, 0.3333, 0.179], ["N", 0.8333, 0.6667, 0.179], ["N", 0.8333, 0.1667, 0.179], ["Ga", 0.0, 0.5, 0.2206], ["Ga", 0.1667, 0.8333, 0.2206], ["Ga", 0.0, 0.0, 0.2206], ["Ga", 0.1667, 0.3333, 0.2206], ["Ga", 0.3333, 0.6667, 0.2206], ["Ga", 0.3333, 0.1667, 0.2206], ["Ga", 0.5, 0.5, 0.2206], ["Ga", 0.6667, 0.8333, 0.2206], ["Ga", 0.5, 0.0, 0.2206], ["Ga", 0.6667, 0.3333, 0.2206], ["Ga", 0.8333, 0.6667, 0.2206], ["Ga", 0.8333, 0.1667, 0.2206], ["N", 0.1667, 0.6667, 0.2342], ["N", 0.3333, 1.0, 0.2342], ["N", 0.1667, 0.1667, 0.2342], ["N", 0.3333, 0.5, 0.2342], ["N", 0.5, 0.8333, 0.2342], ["N", 0.5, 0.3333, 0.2342], ["N", 0.6667, 0.6667, 0.2342], ["N", 0.8333, 1.0, 0.2342], ["N", 0.6667, 0.1667, 0.2342], ["N", 0.8333, 0.5, 0.2342], ["N", 0.0, 0.8333, 0.2342], ["N", 1.0, 0.3333, 0.2342], ["H", 0.3333, 1.0, 0.2558], ["H", 0.1667, 0.1667, 0.2558], ["H", 0.3333, 0.5, 0.2558], ["H", 0.5, 0.8333, 0.2558], ["H", 0.6667, 0.6667, 0.2558], ["H", 0.6667, 0.1667, 0.2558], ["H", 0.8333, 0.5, 0.2558], ["H", 0.0, 0.8333, 0.2558], ["H", 1.0, 0.3333, 0.2558], ["Mg", 0.3642, 0.5235, 0.9354], ["Mg", 0.4309, 0.0532, 0.7187], ["O", 0.9686, 0.4329, 0.7372], ["O", 0.8094, 0.5865, 0.7483], ["O", 0.0957, 0.518, 0.8064], ["N", 0.8542, 0.3461, 0.6847], ["O", 0.1757, 0.1278, 0.7899], ["O", 0.5528, 0.0468, 0.8094], ["Zr", 0.5229, 0.8559, 0.9309], ["O", 0.4004, 0.7266, 0.7968], ["Mg", 0.9274, 0.504, 0.8842], ["Mg", 0.6589, 0.1889, 0.9361], ["O", 0.2701, 0.9433, 0.8037], ["Zr", 0.1611, 0.6703, 0.9363], ["N", 0.165, 0.01, 0.681], ["O", 0.0074, 0.1497, 0.6851], ["Zr", 0.8438, 0.5041, 0.7116], ["O", 0.3469, 0.8116, 0.9093], ["O", 0.526, 0.4963, 0.6358], ["O", 0.6886, 0.0279, 0.9144], ["Zr", 0.135, 0.0947, 0.7166], ["Mg", 0.7121, 0.4604, 0.7817], ["N", 0.1672, 0.0075, 0.9047], ["N", 0.1196, 0.213, 0.8491], ["O", 0.838, 0.8236, 0.6801], ["O", 0.3551, 0.852, 0.6954], ["N", 0.6868, 0.6309, 0.795], ["Zr", 0.6897, 0.1764, 0.6632], ["O", 0.7966, 0.9569, 0.8184], ["O", 0.6796, 0.8511, 0.9597], ["N", 0.6651, 0.9815, 0.6861], ["Mg", 0.9887, 0.3845, 0.7748], ["O", 0.4944, 0.1533, 0.6816], ["O", 0.7624, 0.1767, 0.8515], ["O", 0.9659, 0.8756, 0.8546], ["N", 0.1803, 0.8396, 0.9588], ["Zr", 0.1678, 0.1789, 0.6532], ["Mg", 0.1008, 0.8213, 0.8761], ["N", 0.1693, 0.3504, 0.6354], ["N", 0.2935, 0.1019, 0.7413], ["Zr", 0.1613, 0.9447, 0.7699], ["Zr", 0.6657, 0.6524, 0.6638], ["O", 0.4871, 0.979, 0.6383], ["O", 0.9627, 0.8525, 0.7948], ["O", 0.5075, 0.0008, 0.9589], ["O", 0.0123, 0.255, 0.8008], ["Zr", 0.8824, 0.3749, 0.8302], ["O", 0.4404, 0.2377, 0.8499], ["O", 0.6624, 0.8046, 0.7532], ["Mg", 0.4838, 0.3202, 0.943], ["O", 0.3275, 0.3082, 0.6844], ["O", 0.0005, 0.0018, 0.6346], ["N", 0.0125, 0.5127, 0.9613], ["Mg", 0.3293, 0.0025, 0.6568], ["N", 0.6603, 0.3148, 0.636], ["Zr", 0.8141, 0.696, 0.8332], ["Zr", 0.1672, 0.3544, 0.8888], ["O", 0.831, 0.3453, 0.9128], ["Zr", 0.6464, 0.9837, 0.8349], ["Mg", 0.0082, 0.821, 0.9389], ["Mg", 0.1785, 0.7062, 0.7165], ["O", 0.5345, 0.6807, 0.9148], ["O", 0.5831, 0.0692, 0.7419], ["Mg", 0.8434, 0.5037, 0.942], ["O", 0.0144, 0.4003, 0.8636], ["O", 0.1671, 0.8442, 0.6356], ["N", 0.3133, 0.3279, 0.9122], ["Mg", 0.6173, 0.1708, 0.7765], ["Zr", 0.5006, 0.6243, 0.7811], ["N", 0.6761, 0.493, 0.6851], ["Zr", 0.2339, 0.7414, 0.8041], ["Zr", 0.8184, 0.7652, 0.7622], ["N", 0.0018, 0.1713, 0.9099], ["O", 0.6653, 0.3488, 0.9601], ["O", 0.8398, 0.6658, 0.6362], ["Zr", 0.3505, 0.4699, 0.7087], ["N", 0.852, 0.5317, 0.8414], ["N", 0.1892, 0.5122, 0.6954], ["Mg", 0.6345, 0.9382, 0.7297], ["Mg", 0.8397, 0.4892, 0.6511], ["O", 0.4979, 0.4963, 0.9602], ["N", 0.0096, 0.6728, 0.909], ["Zr", 0.4815, 0.8278, 0.6672], ["Mg", 0.3255, 0.7291, 0.8705], ["Mg", 0.5176, 0.6486, 0.8732], ["O", 0.5255, 0.8237, 0.8602], ["O", 0.8258, 0.6699, 0.9577], ["Mg", 0.6567, 0.672, 0.9458], ["O", 0.6586, 0.8183, 0.6375], ["N", 0.8098, 0.1339, 0.6359], ["Mg", 0.98, 0.3462, 0.9387], ["O", 0.3358, 0.1724, 0.6343], ["O", 0.1745, 0.487, 0.9194], ["Zr", 0.0162, 0.818, 0.6649], ["O", 0.4884, 0.177, 0.9176], ["O", 0.3396, 0.6777, 0.6353], ["N", 0.5181, 0.2886, 0.7879], ["N", 0.3644, 0.4374, 0.804], ["Mg", 0.8304, 0.1917, 0.8902], ["O", 0.9898, 0.9926, 0.9588], ["O", 0.3588, 0.6796, 0.9591], ["O", 0.3071, 0.5325, 0.8617], ["Zr", 0.0122, 0.3329, 0.7071], ["Mg", 0.3429, 0.0071, 0.938], ["Zr", 0.5162, 0.3298, 0.6616], ["Mg", 0.4254, 0.1198, 0.8192], ["Zr", 0.3565, 0.2927, 0.7703], ["O", 0.8029, 0.3399, 0.7888], ["Mg", 0.3799, 0.1972, 0.8877], ["O", 0.1737, 0.7655, 0.7599], ["O", 0.9975, 0.9314, 0.7408], ["Zr", 0.8274, 0.996, 0.661], ["Zr", 0.0104, 0.0788, 0.8159], ["Zr", 0.1952, 0.4067, 0.8255], ["Zr", 0.1612, 0.1398, 0.9327], ["Mg", 0.5127, 0.4127, 0.8298], ["O", 0.2042, 0.7603, 0.8466], ["O", 0.6317, 0.596, 0.8531], ["N", 0.4393, 0.4912, 0.7469], ["O", 0.1588, 0.2913, 0.7302], ["Mg", 0.8403, 0.0323, 0.9414], ["O", 0.0053, 0.5145, 0.6317], ["O", 0.3171, 0.1633, 0.962], ["N", 0.002, 0.6639, 0.692], ["Mg", 0.0368, 0.0445, 0.8781], ["O", 0.8415, 0.186, 0.9615], ["O", 0.4961, 0.6533, 0.6853], ["Zr", 0.1648, 0.5164, 0.6513]]}, "structure_after_r2scan": {"lattice_angstrom": [[9.567, 5.524, 0.0], [-9.567, 5.524, 0.0], [0.0, 0.0, 47.098]], "sites_fractional": [["Ga", 0.998, 0.4986, 0.5926], ["Ga", 0.1667, 0.8313, 0.5966], ["Ga", 0.9982, 0.9971, 0.5944], ["Ga", 0.165, 0.3355, 0.5958], ["Ga", 0.3363, 0.6682, 0.5952], ["Ga", 0.3351, 0.1662, 0.5941], ["Ga", 0.5013, 0.4975, 0.5965], ["Ga", 0.6664, 0.8311, 0.5968], ["Ga", 0.5012, 0.9977, 0.5978], ["Ga", 0.6639, 0.3264, 0.5964], ["Ga", 0.8335, 0.665, 0.5961], ["Ga", 0.8311, 0.1633, 0.5971], ["N", 0.1693, 0.6674, 0.5817], ["N", 0.3348, 0.998, 0.5829], ["N", 0.1664, 0.1668, 0.5824], ["N", 0.3363, 0.5009, 0.5825], ["N", 0.5021, 0.8335, 0.5829], ["N", 0.5002, 0.3326, 0.5818], ["N", 0.6669, 0.6655, 0.5828], ["N", 0.8315, 0.9958, 0.5821], ["N", 0.664, 0.1612, 0.582], ["N", 0.8294, 0.4975, 0.5818], ["N", 0.0003, 0.8309, 0.5822], ["N", 0.9969, 0.3298, 0.5815], ["Ga", 0.1676, 0.6675, 0.5404], ["Ga", 0.3342, 0.9995, 0.5411], ["Ga", 0.1666, 0.167, 0.5406], ["Ga", 0.3341, 0.5002, 0.5409], ["Ga", 0.5009, 0.8342, 0.5411], ["Ga", 0.5007, 0.3338, 0.5406], ["Ga", 0.6668, 0.6668, 0.5411], ["Ga", 0.8326, 0.9996, 0.5408], ["Ga", 0.6662, 0.1657, 0.5411], ["Ga", 0.8319, 0.4995, 0.5405], ["Ga", 0.0001, 0.8327, 0.5408], ["Ga", 0.9991, 0.3319, 0.5405], ["N", 0.0, 0.5, 0.527], ["N", 0.1667, 0.8333, 0.527], ["N", 0.0, 0.0, 0.527], ["N", 0.1667, 0.3333, 0.527], ["N", 0.3333, 0.6667, 0.527], ["N", 0.3333, 0.1667, 0.527], ["N", 0.5, 0.5, 0.527], ["N", 0.6667, 0.8333, 0.527], ["N", 0.5, 0.0, 0.527], ["N", 0.6667, 0.3333, 0.527], ["N", 0.8333, 0.6667, 0.527], ["N", 0.8333, 0.1667, 0.527], ["Ga", 0.0, 0.5, 0.4854], ["Ga", 0.1667, 0.8333, 0.4854], ["Ga", 0.0, 0.0, 0.4854], ["Ga", 0.1667, 0.3333, 0.4854], ["Ga", 0.3333, 0.6667, 0.4854], ["Ga", 0.3333, 0.1667, 0.4854], ["Ga", 0.5, 0.5, 0.4854], ["Ga", 0.6667, 0.8333, 0.4854], ["Ga", 0.5, 0.0, 0.4854], ["Ga", 0.6667, 0.3333, 0.4854], ["Ga", 0.8333, 0.6667, 0.4854], ["Ga", 0.8333, 0.1667, 0.4854], ["N", 0.1667, 0.6667, 0.4719], ["N", 0.3333, 1.0, 0.4719], ["N", 0.1667, 0.1667, 0.4719], ["N", 0.3333, 0.5, 0.4719], ["N", 0.5, 0.8333, 0.4719], ["N", 0.5, 0.3333, 0.4719], ["N", 0.6667, 0.6667, 0.4719], ["N", 0.8333, 1.0, 0.4719], ["N", 0.6667, 0.1667, 0.4719], ["N", 0.8333, 0.5, 0.4719], ["N", 0.0, 0.8333, 0.4719], ["N", 1.0, 0.3333, 0.4719], ["Ga", 0.1667, 0.6667, 0.4303], ["Ga", 0.3333, 1.0, 0.4303], ["Ga", 0.1667, 0.1667, 0.4303], ["Ga", 0.3333, 0.5, 0.4303], ["Ga", 0.5, 0.8333, 0.4303], ["Ga", 0.5, 0.3333, 0.4303], ["Ga", 0.6667, 0.6667, 0.4303], ["Ga", 0.8333, 1.0, 0.4303], ["Ga", 0.6667, 0.1667, 0.4303], ["Ga", 0.8333, 0.5, 0.4303], ["Ga", 0.0, 0.8333, 0.4303], ["Ga", 1.0, 0.3333, 0.4303], ["N", 0.0, 0.5, 0.4167], ["N", 0.1667, 0.8333, 0.4167], ["N", 0.0, 0.0, 0.4167], ["N", 0.1667, 0.3333, 0.4167], ["N", 0.3333, 0.6667, 0.4167], ["N", 0.3333, 0.1667, 0.4167], ["N", 0.5, 0.5, 0.4167], ["N", 0.6667, 0.8333, 0.4167], ["N", 0.5, 0.0, 0.4167], ["N", 0.6667, 0.3333, 0.4167], ["N", 0.8333, 0.6667, 0.4167], ["N", 0.8333, 0.1667, 0.4167], ["Ga", 0.0, 0.5, 0.3752], ["Ga", 0.1667, 0.8333, 0.3752], ["Ga", 0.0, 0.0, 0.3752], ["Ga", 0.1667, 0.3333, 0.3752], ["Ga", 0.3333, 0.6667, 0.3752], ["Ga", 0.3333, 0.1667, 0.3752], ["Ga", 0.5, 0.5, 0.3752], ["Ga", 0.6667, 0.8333, 0.3752], ["Ga", 0.5, 0.0, 0.3752], ["Ga", 0.6667, 0.3333, 0.3752], ["Ga", 0.8333, 0.6667, 0.3752], ["Ga", 0.8333, 0.1667, 0.3752], ["N", 0.1667, 0.6667, 0.3616], ["N", 0.3333, 1.0, 0.3616], ["N", 0.1667, 0.1667, 0.3616], ["N", 0.3333, 0.5, 0.3616], ["N", 0.5, 0.8333, 0.3616], ["N", 0.5, 0.3333, 0.3616], ["N", 0.6667, 0.6667, 0.3616], ["N", 0.8333, 1.0, 0.3616], ["N", 0.6667, 0.1667, 0.3616], ["N", 0.8333, 0.5, 0.3616], ["N", 0.0, 0.8333, 0.3616], ["N", 1.0, 0.3333, 0.3616], ["H", 0.3333, 1.0, 0.3399], ["H", 0.1667, 0.1667, 0.3399], ["H", 0.3333, 0.5, 0.3399], ["H", 0.5, 0.8333, 0.3399], ["H", 0.6667, 0.6667, 0.3399], ["H", 0.6667, 0.1667, 0.3399], ["H", 0.8333, 0.5, 0.3399], ["H", 0.0, 0.8333, 0.3399], ["H", 1.0, 0.3333, 0.3399], ["Ga", 0.0036, 0.5064, 0.9998], ["Ga", 0.1705, 0.835, 0.9978], ["Ga", 0.9958, 0.9961, 0.9989], ["Ga", 0.1647, 0.3347, 0.0085], ["Ga", 0.3352, 0.6721, 0.9984], ["Ga", 0.3317, 0.1646, 0.0009], ["Ga", 0.4996, 0.4986, 0.9997], ["Ga", 0.6678, 0.839, 0.9996], ["Ga", 0.5003, 0.0016, 0.9986], ["Ga", 0.6679, 0.337, 0.9992], ["Ga", 0.8343, 0.6678, 0.9983], ["Ga", 0.8331, 0.1714, 0.0001], ["N", 0.172, 0.6708, 0.0142], ["N", 0.3357, 0.0017, 0.0137], ["N", 0.1628, 0.1647, 0.0136], ["N", 0.3343, 0.5027, 0.0132], ["N", 0.5015, 0.8363, 0.0132], ["N", 0.4985, 0.3334, 0.0136], ["N", 0.6664, 0.669, 0.0124], ["N", 0.8344, 0.0034, 0.0133], ["N", 0.6655, 0.169, 0.0131], ["N", 0.8328, 0.5031, 0.0136], ["N", 0.0001, 0.8336, 0.0128], ["N", 0.9988, 0.3356, 0.015], ["Ga", 0.1677, 0.6678, 0.0547], ["Ga", 0.3337, 0.999, 0.0547], ["Ga", 0.1659, 0.1639, 0.0559], ["Ga", 0.3359, 0.5033, 0.0556], ["Ga", 0.5002, 0.8343, 0.0546], ["Ga", 0.5006, 0.3333, 0.0549], ["Ga", 0.6678, 0.6676, 0.0543], ["Ga", 0.8335, 0.0004, 0.0548], ["Ga", 0.6655, 0.1667, 0.0546], ["Ga", 0.833, 0.5007, 0.0547], ["Ga", 0.0002, 0.8325, 0.0543], ["Ga", 0.9975, 0.3338, 0.0562], ["N", 0.0, 0.5, 0.0687], ["N", 0.1667, 0.8333, 0.0687], ["N", 0.0, 0.0, 0.0687], ["N", 0.1667, 0.3333, 0.0687], ["N", 0.3333, 0.6667, 0.0687], ["N", 0.3333, 0.1667, 0.0687], ["N", 0.5, 0.5, 0.0687], ["N", 0.6667, 0.8333, 0.0687], ["N", 0.5, 0.0, 0.0687], ["N", 0.6667, 0.3333, 0.0687], ["N", 0.8333, 0.6667, 0.0687], ["N", 0.8333, 0.1667, 0.0687], ["Ga", 0.0, 0.5, 0.1103], ["Ga", 0.1667, 0.8333, 0.1103], ["Ga", 0.0, 0.0, 0.1103], ["Ga", 0.1667, 0.3333, 0.1103], ["Ga", 0.3333, 0.6667, 0.1103], ["Ga", 0.3333, 0.1667, 0.1103], ["Ga", 0.5, 0.5, 0.1103], ["Ga", 0.6667, 0.8333, 0.1103], ["Ga", 0.5, 0.0, 0.1103], ["Ga", 0.6667, 0.3333, 0.1103], ["Ga", 0.8333, 0.6667, 0.1103], ["Ga", 0.8333, 0.1667, 0.1103], ["N", 0.1667, 0.6667, 0.1239], ["N", 0.3333, 1.0, 0.1239], ["N", 0.1667, 0.1667, 0.1239], ["N", 0.3333, 0.5, 0.1239], ["N", 0.5, 0.8333, 0.1239], ["N", 0.5, 0.3333, 0.1239], ["N", 0.6667, 0.6667, 0.1239], ["N", 0.8333, 1.0, 0.1239], ["N", 0.6667, 0.1667, 0.1239], ["N", 0.8333, 0.5, 0.1239], ["N", 0.0, 0.8333, 0.1239], ["N", 1.0, 0.3333, 0.1239], ["Ga", 0.1667, 0.6667, 0.1654], ["Ga", 0.3333, 1.0, 0.1654], ["Ga", 0.1667, 0.1667, 0.1654], ["Ga", 0.3333, 0.5, 0.1654], ["Ga", 0.5, 0.8333, 0.1654], ["Ga", 0.5, 0.3333, 0.1654], ["Ga", 0.6667, 0.6667, 0.1654], ["Ga", 0.8333, 1.0, 0.1654], ["Ga", 0.6667, 0.1667, 0.1654], ["Ga", 0.8333, 0.5, 0.1654], ["Ga", 0.0, 0.8333, 0.1654], ["Ga", 1.0, 0.3333, 0.1654], ["N", 0.0, 0.5, 0.179], ["N", 0.1667, 0.8333, 0.179], ["N", 0.0, 0.0, 0.179], ["N", 0.1667, 0.3333, 0.179], ["N", 0.3333, 0.6667, 0.179], ["N", 0.3333, 0.1667, 0.179], ["N", 0.5, 0.5, 0.179], ["N", 0.6667, 0.8333, 0.179], ["N", 0.5, 0.0, 0.179], ["N", 0.6667, 0.3333, 0.179], ["N", 0.8333, 0.6667, 0.179], ["N", 0.8333, 0.1667, 0.179], ["Ga", 0.0, 0.5, 0.2206], ["Ga", 0.1667, 0.8333, 0.2206], ["Ga", 0.0, 0.0, 0.2206], ["Ga", 0.1667, 0.3333, 0.2206], ["Ga", 0.3333, 0.6667, 0.2206], ["Ga", 0.3333, 0.1667, 0.2206], ["Ga", 0.5, 0.5, 0.2206], ["Ga", 0.6667, 0.8333, 0.2206], ["Ga", 0.5, 0.0, 0.2206], ["Ga", 0.6667, 0.3333, 0.2206], ["Ga", 0.8333, 0.6667, 0.2206], ["Ga", 0.8333, 0.1667, 0.2206], ["N", 0.1667, 0.6667, 0.2342], ["N", 0.3333, 1.0, 0.2342], ["N", 0.1667, 0.1667, 0.2342], ["N", 0.3333, 0.5, 0.2342], ["N", 0.5, 0.8333, 0.2342], ["N", 0.5, 0.3333, 0.2342], ["N", 0.6667, 0.6667, 0.2342], ["N", 0.8333, 1.0, 0.2342], ["N", 0.6667, 0.1667, 0.2342], ["N", 0.8333, 0.5, 0.2342], ["N", 0.0, 0.8333, 0.2342], ["N", 1.0, 0.3333, 0.2342], ["H", 0.3333, 1.0, 0.2558], ["H", 0.1667, 0.1667, 0.2558], ["H", 0.3333, 0.5, 0.2558], ["H", 0.5, 0.8333, 0.2558], ["H", 0.6667, 0.6667, 0.2558], ["H", 0.6667, 0.1667, 0.2558], ["H", 0.8333, 0.5, 0.2558], ["H", 0.0, 0.8333, 0.2558], ["H", 1.0, 0.3333, 0.2558], ["Mg", 0.3617, 0.5205, 0.9351], ["Mg", 0.4274, 0.0473, 0.7186], ["O", 0.9598, 0.423, 0.7373], ["O", 0.8049, 0.5811, 0.748], ["O", 0.0904, 0.5137, 0.8071], ["N", 0.8578, 0.3458, 0.6839], ["O", 0.1705, 0.1212, 0.7896], ["O", 0.5455, 0.0409, 0.8096], ["Zr", 0.5216, 0.854, 0.9304], ["O", 0.3958, 0.7206, 0.7983], ["Mg", 0.9245, 0.5012, 0.8842], ["Mg", 0.6563, 0.1867, 0.9357], ["O", 0.2623, 0.9373, 0.8041], ["Zr", 0.158, 0.6676, 0.9363], ["N", 0.1639, 0.007, 0.6809], ["O", 0.006, 0.1468, 0.6849], ["Zr", 0.8442, 0.5023, 0.7116], ["O", 0.3445, 0.8113, 0.9096], ["O", 0.5252, 0.4935, 0.6358], ["O", 0.6872, 0.0266, 0.9143], ["Zr", 0.1309, 0.0884, 0.717], ["Mg", 0.7062, 0.4546, 0.7811], ["N", 0.1633, 0.0032, 0.9047], ["N", 0.1157, 0.2089, 0.8492], ["O", 0.8374, 0.8208, 0.6797], ["O", 0.3542, 0.8495, 0.6954], ["N", 0.6812, 0.624, 0.7952], ["Zr", 0.6905, 0.175, 0.6632], ["O", 0.7931, 0.956, 0.8192], ["O", 0.6779, 0.8495, 0.9597], ["N", 0.6644, 0.9789, 0.686], ["Mg", 0.9839, 0.3822, 0.7752], ["O", 0.4942, 0.1506, 0.6818], ["O", 0.7551, 0.1724, 0.8516], ["O", 0.9595, 0.8691, 0.8553], ["N", 0.1792, 0.8378, 0.9588], ["Zr", 0.167, 0.1777, 0.6537], ["Mg", 0.0951, 0.8166, 0.876], ["N", 0.166, 0.3486, 0.636], ["N", 0.2881, 0.0934, 0.7413], ["Zr", 0.1544, 0.9361, 0.77], ["Zr", 0.6646, 0.6498, 0.6639], ["O", 0.4857, 0.9761, 0.6381], ["O", 0.956, 0.846, 0.7949], ["O", 0.5064, 0.999, 0.9588], ["O", 0.01, 0.2514, 0.8005], ["Zr", 0.8768, 0.371, 0.8305], ["O", 0.4356, 0.2339, 0.8495], ["O", 0.6569, 0.7997, 0.7534], ["Mg", 0.4806, 0.3178, 0.9425], ["O", 0.3272, 0.3061, 0.6842], ["O", 0.0009, 0.0012, 0.6344], ["N", 0.0105, 0.509, 0.9614], ["Mg", 0.3287, 0.0003, 0.657], ["N", 0.6597, 0.3117, 0.636], ["Zr", 0.8103, 0.6908, 0.8333], ["Zr", 0.165, 0.3515, 0.8885], ["O", 0.8284, 0.3428, 0.913], ["Zr", 0.6401, 0.9792, 0.8351], ["Mg", 0.0073, 0.8194, 0.9385], ["Mg", 0.1787, 0.7019, 0.7163], ["O", 0.5325, 0.6785, 0.9147], ["O", 0.5804, 0.0655, 0.742], ["Mg", 0.8417, 0.5011, 0.9419], ["O", 0.0078, 0.3935, 0.8644], ["O", 0.1664, 0.8425, 0.6355], ["N", 0.3113, 0.3254, 0.9123], ["Mg", 0.6122, 0.1652, 0.7768], ["Zr", 0.4954, 0.619, 0.7816], ["N", 0.6759, 0.4897, 0.6847], ["Zr", 0.2294, 0.737, 0.8047], ["Zr", 0.8119, 0.7591, 0.7622], ["N", 0.0003, 0.1696, 0.9101], ["O", 0.6626, 0.3464, 0.9601], ["O", 0.8389, 0.6639, 0.636], ["Zr", 0.3492, 0.4674, 0.7086], ["N", 0.8493, 0.5286, 0.8421], ["N", 0.1875, 0.5115, 0.696], ["Mg", 0.6322, 0.9346, 0.7297], ["Mg", 0.8374, 0.4872, 0.6511], ["O", 0.4959, 0.4944, 0.9603], ["N", 0.007, 0.6692, 0.9094], ["Zr", 0.4802, 0.8249, 0.6673], ["Mg", 0.3216, 0.726, 0.8708], ["Mg", 0.5143, 0.6447, 0.873], ["O", 0.5218, 0.8209, 0.861], ["O", 0.8243, 0.6683, 0.9579], ["Mg", 0.6544, 0.67, 0.9458], ["O", 0.6577, 0.8152, 0.6373], ["N", 0.8083, 0.1304, 0.6359], ["Mg", 0.9787, 0.343, 0.9385], ["O", 0.3341, 0.1705, 0.6343], ["O", 0.1731, 0.4856, 0.9192], ["Zr", 0.0165, 0.8156, 0.6651], ["O", 0.4851, 0.1742, 0.9173], ["O", 0.3348, 0.6738, 0.6357], ["N", 0.5125, 0.2827, 0.7876], ["N", 0.3605, 0.4313, 0.8041], ["Mg", 0.8301, 0.1916, 0.8897], ["O", 0.9881, 0.9914, 0.9589], ["O", 0.3581, 0.6777, 0.9592], ["O", 0.3037, 0.5284, 0.8616], ["Zr", 0.0099, 0.3283, 0.7073], ["Mg", 0.3404, 0.0025, 0.9372], ["Zr", 0.515, 0.3264, 0.6618], ["Mg", 0.418, 0.115, 0.8188], ["Zr", 0.3518, 0.287, 0.77], ["O", 0.7975, 0.3355, 0.7894], ["Mg", 0.3766, 0.1938, 0.8873], ["O", 0.1702, 0.7584, 0.7603], ["O", 0.9919, 0.9243, 0.7406], ["Zr", 0.8267, 0.993, 0.661], ["Zr", 0.0065, 0.0755, 0.8155], ["Zr", 0.1915, 0.4026, 0.8253], ["Zr", 0.1594, 0.1374, 0.9322], ["Mg", 0.5098, 0.4085, 0.8294], ["O", 0.199, 0.7559, 0.8473], ["O", 0.6276, 0.591, 0.853], ["N", 0.4332, 0.4864, 0.7471], ["O", 0.1561, 0.2858, 0.73], ["Mg", 0.8391, 0.0308, 0.941], ["O", 0.0034, 0.5146, 0.6316], ["O", 0.3153, 0.1622, 0.9621], ["N", 0.0029, 0.6618, 0.6921], ["Mg", 0.0327, 0.0404, 0.8778], ["O", 0.8416, 0.1837, 0.9616], ["O", 0.4958, 0.6512, 0.6854], ["Zr", 0.1592, 0.5138, 0.6521]]}, "definitions": "The barrier for holes is the channel's valence edge less the insulator's, and that for electrons is the insulator's conduction edge less the channel's. By our own rule, the glass's valence edge passes over one filled level for every 20 anions, which in oxides usually puts it 0.2 to 0.7 eV under the highest, and with nitrogen can put it further. Its conduction edge passes over up to as many empty levels that are spread over fewer than ten atoms.", "run_times": ["r²SCAN and HSE06 on the channel's crystal (4 atoms): 11 s on 16 vCPUs (Intel Xeon).", "melt, quench and vibrations of the glass with PET-MAD, 6 runs (115 atoms): 2,137 to 2,238 s each on 4 vCPUs (AMD EPYC).", "r²SCAN relaxation of the glass in the DFT code, 6 runs (115 atoms): 210 to 1,038 s each on 16 vCPUs (AMD EPYC, Intel Xeon).", "levels of the glass in the DFT code, once with HSE06 and twice with dielectric-dependent PBE0, 6 runs (115 atoms): 276 to 487 s each on 16 vCPUs (AMD EPYC, Intel Xeon).", "melt and quench of the insulator on the channel with PET-MAD, 10 runs (296 atoms): 733 to 1,721 s each on 16 vCPUs (AMD EPYC, Intel Xeon).", "r²SCAN relaxation of the stack in the DFT code, 10 runs (386 atoms): 341 to 924 s each on 16 vCPUs (AMD EPYC, Intel Xeon)."]}